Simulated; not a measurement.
{"material": "ZrSi2", "space_group": "Cmcm (63)", "method": "Plane-wave PAW DFT in our DFT code, on a perfect, fully ordered crystal, which may really be disordered, or stable only at another pressure or temperature. The main method, r²SCAN, relaxed it at 0 K within its space group, and searched its primitive cell for a lower electronic or magnetic state. Its Fermi surface is in r²SCAN, PBEsol, LAK (the meta-GGA of Lebeda, Aschebrock and Kümmel), HSE06 and r²SCAN with spin–orbit coupling, all from that structure and any moments, with no further search. Spin–orbit coupling is left out unless it's named. The interpolated bands were cut into sheets at a row of energies, for a thermal mean at 295 K, and Chambers's formula was summed over the electrons' semiclassical orbits on them, without magnetic breakdown. Except in any section on phonons, the scattering isn't calculated. Every state is assumed to have either the same mean free path λ or the same relaxation time, whose size then cancels from the weak-field Hall coefficient.", "definitions": "The Hall tensor R is that of E = (R B) × J, and is negative for electrons. Its mean is a third of its trace. The Hall density is 1/|eR|, from that mean, and counts the carriers only for a single round pocket. ρλ is the resistivity times an equal path, and its mean is that of the mean conductivity. The Hall mobility is the size of the mean R over the mean resistivity, so in an anisotropic metal it mixes directions. It's left out where the anisotropy is extreme, or puts it above the mobility for every choice of axes. The ballistic conductance is per area of the named plane. x lies along a, y in the plane of a and b, and z at right angles to both.", "tests": "Our tests, as shares of a Hall tensor's largest component (or of 0.5e-10 m³/C, if that is more), for assumed scattering: in the main method, finer meshes and sheets moved about 4,000 metals' tensors at 0 K by a median 0.3%, about one in 100 by over 10%, and the worst by 56%. Our own sum over the triangles stands in for the orbits where the usual sheets failed, where ρλ differs over tenfold between directions, or where the tensors at 0 and 295 K lie very far apart. In PBEsol, VASP with BoltzTraP2 repeated 131 cells of up to 8 atoms within a median 2.5% for equal paths and 5% for equal times, though a tenth were over about 20% off, and the worst 73%. The finer settings moved the mean transverse magnetoresistance at 100 T nm by a median 0.3% of itself and up to 20%, where it's over 0.001%. HSE06's k-mesh is twice as coarse as the others', and neither it nor the phonons' meshes were tested.", "lab_check": "Our Hall coefficients missed their lab check, which was fixed beforehand for equal paths. In 15 nonmagnetic compounds at room temperature, two of them silicides and none an aluminide, the main method's differed from the measured ones by a median 59%, with one sign wrong, and 5 of 14 elements' signs were wrong too. For equal times the compounds' differed by 57%, with no sign wrong. With the phonons' own scattering they differed by 39%, with no sign wrong, in the 14 that gave a value. Most of the measurements are of films or were read off figures, and three doubtful ones were left out. Other studies of three of our worst misses, which we looked for only afterwards, differ from those used by up to tenfold and lie nearer to ours, so these figures may overstate our errors up to twofold.", "series": ["The Si–Zr system: Hall coefficients", "Crystals in Cmcm with 2+2 Si and 2 X in the primitive cell: Hall coefficients"], "doubts": ["Some of these results are doubtful; see the notes after them."], "with_the_phonons'_scattering": {"method": "The linearised Boltzmann equation was solved at 295 K, at each functional's own 0 K lattice and without spin–orbit coupling, with harmonic phonons and their couplings from density-functional perturbation theory. It leaves out thermal expansion, anharmonicity, defects and all other scattering. The mean free path is ρλ over the resistivity, averaged over three axes.", "by_method": {"r²SCAN": {"Hall_coefficient_1e-10_m3_C": {"field along a": -15.9, "field along b": 0.275, "field along c": -21.5, "mean": -12.4}, "resistivity_uohm_cm": {"along a": 14.4, "along b": 33.5, "along c": 12.1, "mean": 16.5}, "mean_free_path_nm": 14.3, "Hall_mobility_cm2_V_s": 75.0, "cell_lengths_A": [3.688, 14.865, 3.666]}}, "the_resistivity's_lab_check": "This method missed its lab check. At room temperature the main method differed from the measured phonon-limited resistivities of 10 compounds by a factor of 1.6 on average (7 too low). Studies of one compound can differ by 70%. It differed from 16 less certain values, most of which include defects' resistance, by a factor of 1.9 on average (15 too low)."}, "Hall_coefficient_at_295_K_for_assumed_scattering_1e-10_m3_C": {"r²SCAN": {"equal_mean_free_paths": {"field along a": -18.3, "field along b": -5.3, "field along c": -20.1, "mean": -14.6}, "equal_relaxation_times": {"field along a": -15.4, "field along b": -1.35, "field along c": -19.4, "mean": -12.1}}, "PBEsol": {"equal_mean_free_paths": {"field along a": -17.5, "field along b": -5.41, "field along c": -18.7, "mean": -13.9}, "equal_relaxation_times": {"field along a": -14.9, "field along b": -1.77, "field along c": -18.0, "mean": -11.6}}, "LAK": {"equal_mean_free_paths": {"field along a": -18.4, "field along b": -4.6, "field along c": -20.8, "mean": -14.6}, "equal_relaxation_times": {"field along a": -15.4, "field along b": -0.926, "field along c": -20.0, "mean": -12.1}}, "HSE06": {"equal_mean_free_paths": {"field along a": -18.4, "field along b": -5.31, "field along c": -20.3, "mean": -14.7}, "equal_relaxation_times": {"field along a": -15.5, "field along b": -1.17, "field along c": -19.8, "mean": -12.1}}, "r²SCAN with spin–orbit coupling": {"equal_mean_free_paths": {"field along a": -18.4, "field along b": -5.34, "field along c": -20.2, "mean": -14.6}, "equal_relaxation_times": {"field along a": -15.5, "field along b": -1.3, "field along c": -19.3, "mean": -12.1}}}, "its_mean_for_equal_paths": {"sign": "All 5 methods with a value have it negative, though they share that assumption.", "range_across_methods_1e-10_m3_C": 0.8, "as_percent_of_their_mean_size": 5.5}, "from_that_mean": {"r²SCAN": {"sign": "as of electrons", "Hall_density_1e22_per_cm3": 0.428, "Hall_density_per_atom": 0.0717, "Hall_mobility_for_each_nm_of_path_cm2_V_s": 6.03}, "PBEsol": {"sign": "as of electrons", "Hall_density_1e22_per_cm3": 0.45, "Hall_density_per_atom": 0.0753, "Hall_mobility_for_each_nm_of_path_cm2_V_s": 5.93}, "LAK": {"sign": "as of electrons", "Hall_density_1e22_per_cm3": 0.427, "Hall_density_per_atom": 0.0715, "Hall_mobility_for_each_nm_of_path_cm2_V_s": 6.03}, "HSE06": {"sign": "as of electrons", "Hall_density_1e22_per_cm3": 0.425, "Hall_density_per_atom": 0.0712, "Hall_mobility_for_each_nm_of_path_cm2_V_s": 6.07}, "r²SCAN with spin–orbit coupling": {"sign": "as of electrons", "Hall_density_1e22_per_cm3": 0.427, "Hall_density_per_atom": 0.0715, "Hall_mobility_for_each_nm_of_path_cm2_V_s": 6.05}}, "by_band_in_r²SCAN_for_equal_paths": {"about": "The bands near the Fermi level, upwards in energy, but for those with next to no part. Two that a screw axis sticks together on a face of the zone count as one.", "bands": [{"percent_of_the_conductivity": 29.5, "part_of_the_mean_Hall_coefficient_1e-10_m3_C": 0.306}, {"percent_of_the_conductivity": 70.5, "part_of_the_mean_Hall_coefficient_1e-10_m3_C": -14.9}]}, "magnetoresistance": {"about": "The rise of the resistivity in a field, in % and to no finer than 0.001, for equal paths. It depends only on the field times the path. A mean is over fields and currents along x, y and z. These values have no lab check.", "transverse_mean": {"r²SCAN": {"100 T nm": 1.6, "1000 T nm": 49.0}, "PBEsol": {"100 T nm": 1.5, "1000 T nm": 48.0}, "LAK": {"100 T nm": 1.5, "1000 T nm": 49.0}, "HSE06": {"100 T nm": 1.5, "1000 T nm": 49.0}, "r²SCAN with spin–orbit coupling": {"100 T nm": 1.7, "1000 T nm": 48.0}}, "longitudinal_mean": {"r²SCAN": {"100 T nm": 0.92, "1000 T nm": 28.0}, "PBEsol": {"100 T nm": 0.9, "1000 T nm": 27.0}, "LAK": {"100 T nm": 0.96, "1000 T nm": 29.0}, "HSE06": {"100 T nm": 0.92, "1000 T nm": 28.0}, "r²SCAN with spin–orbit coupling": {"100 T nm": 0.92, "1000 T nm": 28.0}}, "in_r²SCAN_at_100_T_nm": {"field along x": {"current along x": 1.0, "current along y": 1.4, "current along z": 0.51}, "field along y": {"current along x": 2.9, "current along y": 1.0, "current along z": 1.4}, "field along z": {"current along x": 1.3, "current along y": 1.8, "current along z": 0.71}}}, "Fermi_surface": {"r²SCAN": {"rho_lambda_1e-16_ohm_m2": {"along a": 22.1, "along b": 41.1, "along c": 18.3, "mean": 24.1}, "mean_speed_1e5_m_s": 6.85, "ballistic_conductance_1e15_S_m2": {"(001)": 0.372, "(100)": 0.329, "(010)": 0.208, "(110)": 0.325, "(101)": 0.343, "(011)": 0.367, "(111)": 0.34}}, "PBEsol": {"rho_lambda_1e-16_ohm_m2": {"along a": 21.4, "along b": 38.3, "along c": 18.1, "mean": 23.4}, "mean_speed_1e5_m_s": 6.4, "ballistic_conductance_1e15_S_m2": {"(001)": 0.379, "(100)": 0.34, "(010)": 0.221, "(110)": 0.336, "(101)": 0.351, "(011)": 0.374, "(111)": 0.348}}, "LAK": {"rho_lambda_1e-16_ohm_m2": {"along a": 22.1, "along b": 42.4, "along c": 18.2, "mean": 24.2}, "mean_speed_1e5_m_s": 7.03, "ballistic_conductance_1e15_S_m2": {"(001)": 0.373, "(100)": 0.328, "(010)": 0.204, "(110)": 0.324, "(101)": 0.343, "(011)": 0.368, "(111)": 0.34}}, "HSE06": {"rho_lambda_1e-16_ohm_m2": {"along a": 22.0, "along b": 41.8, "along c": 18.3, "mean": 24.2}, "mean_speed_1e5_m_s": 7.63, "ballistic_conductance_1e15_S_m2": {"(001)": 0.372, "(100)": 0.33, "(010)": 0.205, "(110)": 0.326, "(101)": 0.344, "(011)": 0.367, "(111)": 0.341}}, "r²SCAN with spin–orbit coupling": {"rho_lambda_1e-16_ohm_m2": {"along a": 22.1, "along b": 41.2, "along c": 18.3, "mean": 24.2}, "mean_speed_1e5_m_s": 6.83, "ballistic_conductance_1e15_S_m2": {"(001)": 0.371, "(100)": 0.328, "(010)": 0.207, "(110)": 0.325, "(101)": 0.343, "(011)": 0.366, "(111)": 0.34}}}, "at_0_K": {"Hall_coefficient_1e-10_m3_C": {"r²SCAN": {"equal_mean_free_paths": {"field along a": -18.0, "field along b": -5.37, "field along c": -19.8, "mean": -14.4}, "equal_relaxation_times": {"field along a": -15.3, "field along b": -1.35, "field along c": -19.2, "mean": -12.0}}}, "largest_change_of_a_component_with_finer_meshes_and_sheets_in_r²SCAN": {"equal_mean_free_paths": {"1e-10_m3_C": 0.023, "percent_of_the_largest_component": 0.1}, "equal_relaxation_times": {"1e-10_m3_C": 0.018, "percent_of_the_largest_component": 0.1}}}, "copper_calculated_likewise": {"Hall_coefficient_at_295_K_1e-10_m3_C": {"with_the_phonons'_scattering": {"r²SCAN": -0.399, "PBEsol": -0.389, "RPBE": -0.477}, "equal_mean_free_paths": {"r²SCAN": -0.357, "PBEsol": -0.358, "LAK": -0.35, "HSE06": -0.375}, "equal_relaxation_times": {"r²SCAN": -0.452, "PBEsol": -0.453, "LAK": -0.444, "HSE06": -0.472}}, "transverse_magnetoresistance_at_100_T_nm_percent": {"r²SCAN": 0.027, "PBEsol": 0.027, "LAK": 0.027, "HSE06": 0.028}}, "structure_in_r²SCAN": {"conventional_cell": {"lengths_A": [3.688, 14.8653, 3.6664], "angles_deg": [90.0, 90.0, 90.0]}, "primitive_vectors_A": [[1.844, -7.4326, 0.0], [1.844, 7.4326, 0.0], [0.0, 0.0, 3.6664]], "fractional_sites": [["Zr", 0.8941, 0.1059, 0.25], ["Zr", 0.1059, 0.8941, 0.75], ["Si", 0.4483, 0.5517, 0.75], ["Si", 0.5517, 0.4483, 0.25], ["Si", 0.2502, 0.7498, 0.25], ["Si", 0.7498, 0.2502, 0.75]]}, "notes_on_the_results": {"doubts": ["For a field along at least one axis, the Hall coefficient's sign depends on the scattering.", "In r²SCAN its ρλ differs 2.2-fold between directions, so a polycrystal's Hall coefficient can lie far from this mean."]}, "run_times": ["r²SCAN relaxation of the crystal, with a search for lower electronic states, in our DFT code (6 atoms): 172 s on 16 vCPUs (AMD EPYC).", "r²SCAN Fermi sheets at 295 K, with their orbits in a magnetic field, in our DFT code (6 atoms): 60 s on 16 vCPUs (AMD EPYC).", "r²SCAN Fermi sheets at 0 K, with their orbits in a magnetic field, in our DFT code, 2 runs (6 atoms): 14 to 42 s each on 16 vCPUs (AMD EPYC).", "PBEsol Fermi sheets at 295 K, with their orbits in a magnetic field, in our DFT code (6 atoms): 45 s on 16 vCPUs (AMD EPYC).", "LAK Fermi sheets at 295 K, with their orbits in a magnetic field, in our DFT code (6 atoms): 47 s on 16 vCPUs (AMD EPYC).", "HSE06 Fermi sheets at 295 K, with their orbits in a magnetic field, in our DFT code (6 atoms): 65 s on 16 vCPUs (AMD EPYC).", "r²SCAN with spin–orbit coupling Fermi sheets at 295 K, with their orbits in a magnetic field, in our DFT code (6 atoms): 180 s on 16 vCPUs (Intel Xeon).", "r²SCAN phonons and their Hall coefficient, in our DFT code (6 atoms): 1,596 s on 32 vCPUs (Intel Xeon)."]}